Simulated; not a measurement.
{"formula": "BaMnSnSe4", "space_group": "Fdd2", "property": "electric field gradients and quadrupole couplings", "method": {"name": "r²SCAN+rVV10", "program": "dft", "known_error": "In our tests on 74 crystals, none a known magnet or with a U, 83 quadrupole couplings lay typically 10% from the measured ones, but small ones can be far off, and in four salts with nearly degenerate d orbitals Fe's Mössbauer splittings were mostly 1.6 to 3 times too large."}, "notes": ["The gradients are for atoms at rest. Vzz is the tensor's principal value of largest size. A coupling is the size of eQVzz/h, for the isotope's tabulated quadrupole moment Q (Stone, IAEA, INDC(NDS)-0833, 2021). A site's number counts its element's sites in the structure's order.", "Spin–orbit coupling is left out, which can move the gradients at and beside Sn. In our tests it moved some heavy elements' by next to nothing, and Bi's in Bi₂Se₃ by over half.", "The gradients are those of the magnetic state, whose order, uneven filling of the orbitals or slight distortion can give a site a gradient or an asymmetry that the structure's symmetry forbids. Where it makes a site's atoms differ, the largest is given. An NQR line leaves out the hyperfine field of that order, which would split it.", "The remaining notes are on the crystal's structure and ground state.", "Without a U, the gap in r²SCAN+rVV10 of a compound with moments on an open d shell can be several times too narrow.", "r²SCAN+rVV10 can choose the wrong magnetic order, or give one to a crystal that really has none."], "structure": {"cell": {"a": 22.345, "b": 22.747, "c": 13.416}, "sites": [["Ba", "8a", 0, 0, 0], ["Ba", "8a", 0, 0, 0.4985], ["Ba", "16b", 0.0009, 0.2479, 0.9989], ["Mn", "16b", 0.0732, 0.3743, 0.288], ["Mn", "16b", 0.1126, 0.3762, 0.7525], ["Sn", "16b", 0.0692, 0.1252, 0.2073], ["Sn", "16b", 0.1148, 0.1246, 0.7487], ["Se", "16b", 0.0301, 0.1236, 0.8723], ["Se", "16b", 0.033, 0.3756, 0.6219], ["Se", "16b", 0.0418, 0.3743, 0.1086], ["Se", "16b", 0.044, 0.1264, 0.3902], ["Se", "16b", 0.1234, 0.2108, 0.6283], ["Se", "16b", 0.1238, 0.0388, 0.1286], ["Se", "16b", 0.1244, 0.0401, 0.625], ["Se", "16b", 0.1243, 0.2105, 0.126]], "relaxed_in": "r²SCAN+rVV10", "starting_structure": "a measured one from the Crystallography Open Database"}, "values": {"sites": {"Ba1": {"Vzz_1e21_V_per_m2": 5.8, "asymmetry": 0.17, "isotope": "137Ba", "quadrupole_coupling_size_MHz": 33.1, "highest_NQR_line_MHz": 16.6}, "Ba2": {"Vzz_1e21_V_per_m2": 5.78, "asymmetry": 0.26, "isotope": "137Ba", "quadrupole_coupling_size_MHz": 33.0, "highest_NQR_line_MHz": 16.7}, "Ba3": {"Vzz_1e21_V_per_m2": 5.84, "asymmetry": 0.19, "isotope": "137Ba", "quadrupole_coupling_size_MHz": 33.3, "highest_NQR_line_MHz": 16.8}, "Mn1": {"Vzz_1e21_V_per_m2": -2.74, "asymmetry": 0.42, "Vzz_axis": "at 16° to its shortest bond (to Se)", "isotope": "55Mn", "quadrupole_coupling_size_MHz": 21.9, "highest_NQR_line_MHz": 6.36}, "Mn2": {"Vzz_1e21_V_per_m2": -2.7, "asymmetry": 0.38, "Vzz_axis": "at 21° to its shortest bond (to Se)", "isotope": "55Mn", "quadrupole_coupling_size_MHz": 21.6, "highest_NQR_line_MHz": 6.3}, "Sn1": {"Vzz_1e21_V_per_m2": -4.39, "asymmetry": 0.37}, "Sn2": {"Vzz_1e21_V_per_m2": -3.79, "asymmetry": 0.48}, "Se1": {"Vzz_1e21_V_per_m2": 31.3, "asymmetry": 0.21}, "Se2": {"Vzz_1e21_V_per_m2": 27.1, "asymmetry": 0.29}, "Se3": {"Vzz_1e21_V_per_m2": 28.3, "asymmetry": 0.31}, "Se4": {"Vzz_1e21_V_per_m2": 33.6, "asymmetry": 0.18}, "Se5": {"Vzz_1e21_V_per_m2": 29.6, "asymmetry": 0.28}, "Se6": {"Vzz_1e21_V_per_m2": 29.0, "asymmetry": 0.33}, "Se7": {"Vzz_1e21_V_per_m2": 29.8, "asymmetry": 0.26}, "Se8": {"Vzz_1e21_V_per_m2": 29.2, "asymmetry": 0.31}}}, "ground_state": {"method": "r²SCAN+rVV10", "program": "dft", "energy_above_hull_meV_per_atom": 0, "magnetic_order": "antiferromagnetic"}, "notes_on_the_results": {"notes": ["By Löwdin's projections, Mn1's d orbitals hold 5.34 electrons, and dxy + dx²−y² − (dxz + dyz)/2 − dz² is −0.03, with z along the axis of Vzz; Mn2's d orbitals hold 5.34 electrons, and dxy + dx²−y² − (dxz + dyz)/2 − dz² is −0.03, with z along the axis of Vzz. These counts move charge from anions to cations, so they compare only between sites with like neighbours, and to about 0.03 electron. A positive imbalance makes Vzz more positive, but uneven p orbitals, which aren't counted, often outweigh it."]}, "run_times": {"this_property": ["r²SCAN+rVV10 single point with electric field gradients (56 atoms, 3×3×3 k-mesh, spin-polarised): 12 min on 16 vCPUs (AMD EPYC).", "r²SCAN+rVV10 single point (56 atoms, 3×3×3 k-mesh, spin-polarised): 16 min on 16 vCPUs (AMD EPYC).", "Together these used 7.4 vCPU-hours."]}}